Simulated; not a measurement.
{"formula": "Rb3Ag2NpBr9", "space_group": "P-3m1", "property": "electric field gradients and quadrupole couplings", "method": {"name": "r²SCAN+U (U = 1 eV on Np)", "program": "dft", "known_error": "In our tests on 74 crystals, none a known magnet or with a U, 83 quadrupole couplings lay typically 10% from the measured ones, but small ones can be far off, and in four salts with nearly degenerate d orbitals Fe's Mössbauer splittings were mostly 1.6 to 3 times too large."}, "notes": ["The gradients are for atoms at rest. Vzz is the tensor's principal value of largest size. A coupling is the size of eQVzz/h, for the isotope's tabulated quadrupole moment Q (Stone, IAEA, INDC(NDS)-0833, 2021). A site's number counts its element's sites in the structure's order.", "Spin–orbit coupling is left out, which can move the gradients at and beside Np. In our tests it moved some heavy elements' by next to nothing, and Bi's in Bi₂Se₃ by over half.", "The gradients are those of the magnetic state, whose order, uneven filling of the orbitals or slight distortion can give a site a gradient or an asymmetry that the structure's symmetry forbids. Where it makes a site's atoms differ, the largest is given. An NQR line leaves out the hyperfine field of that order, which would split it.", "The remaining notes are on the crystal's structure and ground state.", "The ground state's moments on neptunium are the spins alone, without the orbital moments that spin–orbit coupling brings. The real moments on neptunium, and their order, may be quite different, or they may vanish.", "r²SCAN+U can choose the wrong magnetic order, or give one to a crystal that really has none."], "caution": "The crystal's structure or ground state is in some doubt; see the notes after the results.", "structure": {"cell": {"a": 7.907, "c": 9.84}, "sites": [["Rb", "1a", 0, 0, 0], ["Rb", "2d", "1/3", "2/3", 0.2693], ["Ag", "2d", "1/3", "2/3", 0.849], ["Np", "1b", 0, 0, 0.5], ["Br", "3e", 0.5, 0, 0], ["Br", "6i", 0.1649, 0.8351, 0.6638]], "relaxed_in": "r²SCAN+U (U = 1 eV on Np)", "starting_structure": "a calculated one from the Alexandria database"}, "values": {"sites": {"Rb1": {"Vzz_1e21_V_per_m2": 1.68, "asymmetry": 0.0, "isotope": "87Rb", "quadrupole_coupling_size_MHz": 5.43, "highest_NQR_line_MHz": 2.71}, "Rb2": {"Vzz_1e21_V_per_m2": -1.0, "asymmetry": 0.0, "isotope": "87Rb", "quadrupole_coupling_size_MHz": 3.22, "highest_NQR_line_MHz": 1.61}, "Ag": {"Vzz_1e21_V_per_m2": 1.91, "asymmetry": 0.04}, "Np": {"Vzz_1e21_V_per_m2": null}, "Br1": {"Vzz_1e21_V_per_m2": 19.7, "asymmetry": 0.04, "Vzz_axis": "towards a neighbouring Ag", "isotope": "79Br", "quadrupole_coupling_size_MHz": 147, "highest_NQR_line_MHz": 73.4}, "Br2": {"Vzz_1e21_V_per_m2": 14.9, "asymmetry": 0.06, "Vzz_axis": "along its bonds to Ag and Np", "isotope": "79Br", "quadrupole_coupling_size_MHz": 111, "highest_NQR_line_MHz": 55.5}}}, "ground_state": {"method": "r²SCAN+U", "program": "dft", "energy_above_hull_meV_per_atom": 38, "magnetic_order": "antiferromagnetic"}, "notes_on_the_results": {"notes": ["In 10²¹ V/m², Vzz comes out as −0.97 (asymmetry 0.23) at Np. That isn't given as a value, since the f shell may be partly filled, and this calculation can't be relied on for which of its orbitals are filled.", "By Löwdin's projections, Br1's p orbital along the axis of Vzz holds 1.79 electrons, and the two across it 1.95 each on average; Br2's p orbital along the axis of Vzz holds 1.69 electrons, and the two across it 1.87 each on average. These counts move charge from anions to cations, so they compare only between sites with like neighbours, and to about 0.03 electron. In our tests an imbalance of under 0.2 electron followed the gradient poorly.", "The remaining notes are on the crystal's structure and ground state.", "The electrons with a U may settle in several states, and this is the lowest that a search found in this cell.", "The ground state's band edges weren't searched for again with spin–orbit coupling, so its gap with that may be too wide."]}, "run_times": {"this_property": ["r²SCAN+U single point with electric field gradients (30 atoms, 72 k-points, spin-polarised): 1.9 min on 16 vCPUs (Intel Xeon).", "r²SCAN+U single point (30 atoms, 72 k-points, spin-polarised): 3.4 min on 16 vCPUs (Intel Xeon).", "Together these used 86 vCPU-minutes."]}}